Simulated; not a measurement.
{"formula": "LaPdCuGe2", "space_group": "I-4m2", "property": "phonon-limited electrical resistivity", "method": {"name": "Harmonic phonons and their coupling to the electrons by linear response in r²SCAN, without spin–orbit coupling, and then the Boltzmann equation, whose result our own script scales to the converged plasma energy", "program": "dft", "known_error": "In our tests it gave 0.35 to 1.6 times the measured resistivities of 37 compounds, and typically 0.85 times."}, "notes": ["The mesh of phonons stands for a supercell 12 Å wide. The electrons' smearing of 0.4 eV, with which the phonons were calculated, can hide a weak charge-density wave. For the sums over the Fermi surface, the phonons and their coupling were interpolated onto a much denser mesh.", "The resistivity that is given without an axis is the inverse of the conductivity's mean over directions, the mean free path is a mean too, and the plasma energy a root mean square.", "In our tests on 20 superconductors, λ in r²SCAN was typically 1.5 times the value inferred from experiment."], "caution": "Some of these results are doubtful; see the notes after them.", "values": {"resistivity_300K_microohm_cm": 16, "resistivity_by_axis_300K_microohm_cm": {"a": 21, "c": 11}, "resistivity_rise_300K_percent_per_K": 0.35, "resistivity_77K_microohm_cm": 3.0, "resistivity_of_8nm_wire_along_best_of_three_axes_300K_microohm_cm": 19, "current_weighted_mean_free_path_300K_nm": 8.7, "drude_lifetime_300K_fs": 11, "electronic_thermal_conductivity_by_wiedemann_franz_300K_W_per_m_K": 46, "plasma_energy_eV": 5.4, "plasma_energy_by_axis_eV": {"a": 4.8, "c": 6.4}, "root_mean_square_fermi_speed_1e6_m_per_s": 0.77, "states_of_both_spins_at_fermi_level_per_eV_per_atom": 0.36, "electron_phonon_coupling_lambda": 0.39, "transport_electron_phonon_coupling": 0.4, "phonon_energy_below_which_half_of_the_transport_coupling_lies_meV": 12, "phonon_energy_below_which_half_of_the_resistivity_at_77K_lies_meV": 10}, "structure": {"cell": {"a": 4.303, "c": 10.182}, "sites": [["La", "2a", 0, 0, 0], ["Pd", "2c", 0, 0.5, 0.25], ["Cu", "2d", 0, 0.5, 0.75], ["Ge", "4e", 0, 0, 0.3756]], "relaxed_in": "r²SCAN", "starting_structure": "a calculated one from the Alexandria database"}, "ground_state": {"method": "r²SCAN", "program": "dft", "energy_above_hull_meV_per_atom": 2, "magnetic_order": "none"}, "notes_on_the_results": {"notes": ["In μΩ cm, the resistivity is 1207 times the transport coupling, λ_tr, over the square of the plasma energy in eV, times 0.97 for how fully 300 K excites the phonons, and times 0.99 for the rest: the current favours the states that scatter least, and the bands change within kT of the Fermi level. The rise with temperature and the value at 77 K are by Ziman's formula, which at 77 K lay 10 to 80% above the full Boltzmann equation in our tests.", "The wire is a square one along c, the best of three directions at right angles, whose walls scatter every electron diffusely. Wires in other directions may differ: in our two tests on cubic metals, they gave up to 7% more in NiAl, and about twice as much in ReO₃.", "The mean free path isn't scaled to the converged plasma energy, and its convergence with the mesh for the Fermi surface wasn't checked. With an eighth of the points on the mesh for the Fermi surface, the resistivity comes out within 1%, and the wire's differs by under 1%. The full mesh's density of states is within 3% of the converged one. The phonons' own mesh wasn't refined. At q = (0.5, 0, 0.5) in the reciprocal axes of the cell that is given, where a distortion would double the primitive cell, the phonons are merely interpolated, so an instability there could be missed."]}, "run_times": {"this_property": ["r²SCAN single point, 2 runs (5 atoms): 9 s (128 k-points) and 23 s (972 k-points) on 4 vCPUs (Intel Xeon).", "r²SCAN relaxation (5 atoms, 400 k-points, 4 steps): 34 s on 4 vCPUs (Intel Xeon).", "r²SCAN DFPT electron–phonon coupling with its ground state, Boltzmann resistivity and Eliashberg equations (5 atoms, 432 k-points, 16-point q-mesh, 8,192-point fine k- and q-mesh): 44 min on 60 vCPUs (Intel Xeon).", "Together these used 45 vCPU-hours."]}}